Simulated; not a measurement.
{"material": "amorphous SiO₂/largely crystalline HfO₂ with an oxide layer of 75% Li and 25% Sr", "family": "dipole layers between amorphous silica and largely crystalline hafnia", "design": {"dopant": "Sr", "codopant": "Li", "share": 75}, "added_cations_1e14_per_cm2": {"Li": 5.44, "Sr": 1.81}, "method": "Learned potentials made this structure. NEP89 quenched the two films, and PET-MAD relaxed them, and then, with every mass set to 25 u, melted the middle of the stack at 5000 K, held it at 3200 K for 4.5 ps, cooled it to 1400 K in 9 ps and then to 100 K, and relaxed it. r²SCAN at 500 eV (PAW, Γ point, dipole correction) then relaxed it for up to 12 steps, towards 0.12 eV/Å. Atoms tagged 0 stayed where the potentials put them, and those tagged 2 moved as one body. The undoped stacks' and crystalline oxides' values were calculated beforehand in the DFT code, with the same PAW files. A threshold shift is the vacuum step of a blank, which is the same stack with a layer of HfO₂, less this stack's.", "check_against_measurements": "This method missed its check: for six elements, differences between mean shifts were 0.32 V off, where 0.25 was allowed and predicting no change gives 0.44. That supports a large change's direction, and not its size. The other quantities are unchecked. No measured shift was compared for Li. Measured with Sr alone, in other stacks: the most negative of five caps of unknown dose (Kirsch et al., Applied Physics Letters, 2008), whose shifts were 0.25 to 0.6 V in size (Sivasubramani et al., VLSI Symposium 2007).", "limits": "There is no silicon channel, gate metal or fixed charge, and the layer was put at the interface by hand. The potentials have no explicit long-range electrostatics. PET-MAD's energies favour large dipoles more than r²SCAN's do, so it probably exaggerates differences between layers. The slab's free faces can set its gap. The melt's height is fixed by an assumed volume for each oxide, which the added thickness mostly repeats.", "note": "This is one small glass. Its step scatters from glass to glass by 0.6 to 1.2 V, depending on the layer, so only the mean of many is a prediction. A state's shares are as the DFT code divides it among the atoms, and another division would give other shares.", "zero_of_the_shifts": "The blank only adds HfO₂ to HfO₂, which should shift nothing, yet its vacuum step lies 0.26 ± 0.05 V from that of the stack with no layer, for an unknown cause. So the zero of these shifts is unsure by about that much, and those from the blank were mostly more negative than the measured ones.", "threshold_shift_of_all_cells_V": {"mean": -1.035, "standard_error": 0.076, "cells": 128, "mean_from_the_stack_with_no_layer": -0.77}, "r2SCAN": {"vacuum_step_hafnia_less_silica_eV": -1.53, "slab_gap_eV": 3.545, "highest_filled_state_shares": {"O": 0.92, "Si": 0.06, "Hf": 0.0, "Li": 0.02, "Sr": 0.0}, "lowest_empty_state_shares": {"O": 0.39, "Si": 0.0, "Hf": 0.61, "Li": 0.0, "Sr": 0.0}, "threshold_shift_V": -0.096, "largest_force_left_eV_per_angstrom": 0.09, "dopants": {"Li": {"effective_coordination_number": 2.98, "oxygen_bond_angstrom": 1.895, "share_of_its_oxygens_on_Si": 0.81, "share_of_its_oxygens_on_Hf": 0.38}, "Sr": {"effective_coordination_number": 5.09, "oxygen_bond_angstrom": 2.597, "share_of_its_oxygens_on_Si": 0.91, "share_of_its_oxygens_on_Hf": 0.45}}, "Si_O_Si_bridges": 38, "oxygens_on_one_Si": 20, "O_O_bonds": 0}, "structure_from_the_learned_potentials": {"cell_angstrom": [10.5, 10.5, 28.0], "elements": "O O O Si O Si Si Si O O O O O O Si O Si Si O O O O O O Si O Si O O Si Si Si O Si O O O Si Si O O O O O O O O Si O O O Si O Si O O O O O O Si O Si O Si O Si O Si O Si O O O O O O O Hf O O O O O O Hf Hf Hf O Hf O Hf O O Hf O O O O O O O O O O Hf O O Hf O O O O Hf O Hf Hf O O O O Hf O Hf O O Hf O O O Hf Hf O O Hf Hf Hf Hf O Hf Hf O O Hf Li Li Li Li O Sr O Li Sr Li O O O", "tags": "1010001111111110011110001100010101011111001110111010111000000010011100001121121121221222111112221212112112221122111122222121122111112122222122211111111111111", "positions_angstrom": [[2.947, 4.329, 15.764], [4.009, 0.845, 5.806], [1.697, 10.375, 11.564], [4.506, 9.771, 5.921], [3.148, 3.468, 6.274], [2.521, 4.906, 6.87], [3.23, 4.957, 9.861], [9.266, 2.974, 9.308], [7.515, 9.683, 12.26], [0.318, 4.384, 15.208], [6.312, 8.24, 15.296], [8.72, 8.722, 9.986], [1.766, 5.067, 10.526], [1.06, 6.131, 16.845], [3.402, 10.264, 11.589], [4.399, 2.02, 8.166], [7.486, 9.611, 6.113], [4.428, 2.115, 9.763], [4.271, 10.368, 12.891], [3.74, 0.798, 10.381], [6.62, 7.407, 11.195], [7.993, 0.663, 5.971], [10.472, 0.589, 6.356], [8.596, 8.468, 5.698], [7.32, 8.933, 10.913], [5.581, 3.689, 14.975], [9.773, 7.464, 6.254], [3.448, 8.718, 5.21], [9.188, 4.302, 8.384], [1.676, 5.32, 15.425], [3.411, 1.947, 6.869], [6.374, 4.523, 13.834], [0.634, 7.739, 5.365], [0.806, 3.952, 11.335], [2.069, 1.305, 7.527], [3.211, 8.623, 11.225], [3.419, 8.334, 15.796], [6.843, 9.678, 15.853], [2.231, 9.474, 15.816], [8.254, 3.119, 10.546], [2.666, 6.396, 6.162], [0.243, 10.16, 8.751], [6.414, 3.807, 12.388], [3.626, 3.432, 10.207], [10.258, 4.826, 12.126], [9.349, 5.873, 6.181], [6.17, 9.66, 9.918], [1.528, 8.71, 11.387], [0.828, 8.113, 10.069], [8.902, 1.745, 8.25], [5.92, 2.344, 10.289], [9.834, 4.478, 6.895], [4.252, 6.018, 10.592], [6.754, 3.624, 10.81], [0.217, 2.924, 10.061], [1.863, 9.152, 7.05], [10.144, 7.732, 7.831], [6.03, 9.548, 5.34], [9.42, 3.087, 6.09], [0.948, 4.583, 7.044], [9.185, 1.55, 6.649], [3.348, 5.159, 8.227], [5.783, 6.472, 10.163], [7.209, 9.273, 7.675], [2.166, 7.961, 5.936], [7.916, 4.748, 14.387], [10.118, 8.679, 9.167], [6.512, 5.017, 10.0], [1.078, 0.036, 7.412], [4.611, 9.432, 7.519], [5.838, 8.989, 8.473], [5.655, 7.423, 8.862], [2.89, 0.114, 16.826], [0.652, 7.789, 19.061], [1.756, 4.303, 22.738], [8.341, 0.832, 18.77], [8.425, 2.935, 16.791], [4.195, 0.794, 22.787], [9.752, 7.86, 17.077], [5.988, 4.367, 18.952], [1.791, 2.557, 20.781], [0.966, 9.036, 16.848], [1.755, 0.803, 22.734], [7.008, 7.798, 22.738], [8.48, 7.854, 18.715], [5.633, 4.297, 21.264], [0.384, 4.3, 21.262], [8.301, 6.046, 22.362], [0.98, 4.37, 18.977], [7.365, 9.666, 18.726], [5.9, 2.402, 17.187], [2.009, 6.269, 18.665], [1.541, 2.842, 12.245], [4.198, 4.296, 22.788], [5.632, 0.796, 21.265], [9.446, 0.799, 22.79], [6.751, 0.471, 14.988], [1.793, 9.548, 20.78], [0.898, 8.067, 12.652], [9.448, 4.298, 22.788], [3.153, 0.729, 19.199], [8.633, 4.317, 18.911], [9.764, 2.551, 20.972], [9.251, 7.647, 15.115], [3.553, 2.842, 17.824], [8.299, 9.546, 22.363], [9.769, 9.551, 20.974], [4.516, 2.546, 20.975], [1.782, 2.389, 18.686], [0.723, 2.539, 17.053], [7.043, 6.049, 20.779], [9.767, 6.049, 20.969], [5.91, 7.712, 19.008], [4.743, 4.197, 16.829], [8.738, 5.998, 16.961], [4.732, 7.638, 17.313], [8.298, 2.548, 22.365], [4.518, 9.545, 20.972], [7.044, 9.543, 20.781], [7.007, 4.3, 22.735], [1.757, 7.797, 22.732], [4.537, 0.999, 17.787], [1.794, 6.045, 20.776], [9.944, 4.074, 17.143], [5.916, 6.076, 13.885], [4.518, 6.046, 20.972], [0.382, 0.802, 21.265], [3.779, 5.841, 17.75], [0.612, 0.739, 19.153], [6.161, 6.041, 16.825], [1.856, 9.689, 18.703], [7.436, 2.613, 18.59], [9.449, 7.796, 22.784], [5.874, 0.74, 19.226], [0.384, 7.797, 21.26], [5.636, 7.795, 21.265], [3.048, 6.045, 22.36], [3.048, 2.548, 22.363], [4.198, 7.795, 22.788], [7.37, 5.955, 18.661], [3.049, 9.545, 22.362], [7.041, 2.546, 20.782], [7.004, 0.797, 22.735], [7.553, 6.577, 15.222], [9.606, 4.393, 13.728], [1.264, 1.516, 10.893], [6.2, 0.104, 13.159], [7.012, 2.24, 15.592], [2.046, 6.242, 14.211], [4.0, 7.606, 13.44], [1.576, 10.12, 14.545], [0.724, 6.295, 12.82], [1.799, 2.129, 14.538], [0.015, 8.934, 13.959], [3.197, 8.113, 18.572], [8.222, 9.398, 16.749], [5.757, 9.749, 17.196]]}, "structure_after_r2SCAN": {"cell_angstrom": [10.5, 10.5, 28.0], "elements": "O O O Si O Si Si Si O O O O O O Si O Si Si O O O O O O Si O Si O O Si Si Si O Si O O O Si Si O O O O O O O O Si O O O Si O Si O O O O O O Si O Si O Si O Si O Si O Si O O O O O O O Hf O O O O O O Hf Hf Hf O Hf O Hf O O Hf O O O O O O O O O O Hf O O Hf O O O O Hf O Hf Hf O O O O Hf O Hf O O Hf O O O Hf Hf O O Hf Hf Hf Hf O Hf Hf O O Hf Li Li Li Li O Sr O Li Sr Li O O O", "tags": "1010001111111110011110001100010101011111001110111010111000000010011100001121121121221222111112221212112112221122111122222121122111112122222122211111111111111", "positions_angstrom": [[3.104, 4.222, 15.689], [4.009, 0.845, 5.806], [1.765, 10.335, 11.56], [4.506, 9.771, 5.921], [3.148, 3.468, 6.274], [2.521, 4.906, 6.87], [3.27, 4.946, 9.856], [9.296, 2.968, 9.291], [7.575, 9.643, 12.242], [0.476, 4.279, 15.128], [6.493, 8.124, 15.268], [8.73, 8.702, 9.963], [1.811, 5.043, 10.523], [1.254, 6.02, 16.764], [3.472, 10.238, 11.552], [4.399, 2.02, 8.166], [7.486, 9.611, 6.113], [4.471, 2.115, 9.752], [4.354, 10.308, 12.85], [3.788, 0.806, 10.378], [6.647, 7.381, 11.182], [7.993, 0.663, 5.971], [10.472, 0.589, 6.356], [8.596, 8.468, 5.698], [7.347, 8.907, 10.894], [5.713, 3.577, 14.902], [9.773, 7.464, 6.254], [3.448, 8.718, 5.21], [9.188, 4.302, 8.384], [1.838, 5.212, 15.34], [3.411, 1.947, 6.869], [6.466, 4.45, 13.766], [0.634, 7.739, 5.365], [0.84, 3.915, 11.292], [2.069, 1.305, 7.527], [3.29, 8.619, 11.116], [3.621, 8.22, 15.7], [7.025, 9.576, 15.78], [2.439, 9.361, 15.734], [8.308, 3.114, 10.544], [2.666, 6.396, 6.162], [0.243, 10.16, 8.751], [6.42, 3.771, 12.31], [3.7, 3.437, 10.227], [10.289, 4.793, 12.074], [9.349, 5.873, 6.181], [6.179, 9.643, 9.926], [1.616, 8.676, 11.339], [0.847, 8.109, 10.05], [8.902, 1.745, 8.25], [5.989, 2.322, 10.203], [9.834, 4.478, 6.895], [4.293, 6.005, 10.594], [6.797, 3.608, 10.746], [0.262, 2.91, 10.007], [1.863, 9.152, 7.05], [10.144, 7.732, 7.831], [6.03, 9.548, 5.34], [9.42, 3.087, 6.09], [0.948, 4.583, 7.044], [9.185, 1.55, 6.649], [3.348, 5.159, 8.227], [5.816, 6.456, 10.139], [7.209, 9.273, 7.675], [2.166, 7.961, 5.936], [8.027, 4.643, 14.284], [10.131, 8.676, 9.16], [6.542, 5.003, 9.941], [1.078, 0.036, 7.412], [4.611, 9.432, 7.519], [5.838, 8.989, 8.473], [5.655, 7.423, 8.862], [3.099, -0.017, 16.76], [0.889, 7.692, 18.985], [2.015, 4.202, 22.648], [8.577, 0.726, 18.684], [8.635, 2.822, 16.703], [4.454, 0.693, 22.698], [9.953, 7.746, 16.974], [6.206, 4.263, 18.902], [2.05, 2.456, 20.691], [1.183, 8.897, 16.758], [2.014, 0.702, 22.644], [7.267, 7.697, 22.649], [8.703, 7.75, 18.62], [5.892, 4.196, 21.175], [0.644, 4.199, 21.173], [8.56, 5.945, 22.273], [1.192, 4.26, 18.898], [7.594, 9.57, 18.635], [6.104, 2.312, 17.111], [2.23, 6.174, 18.573], [1.559, 2.79, 12.197], [4.457, 4.195, 22.699], [5.891, 0.694, 21.176], [9.705, 0.698, 22.7], [6.889, 0.374, 14.927], [2.052, 9.447, 20.69], [1.082, 7.978, 12.623], [9.708, 4.197, 22.698], [3.39, 0.622, 19.121], [8.846, 4.206, 18.825], [10.023, 2.45, 20.883], [9.432, 7.54, 15.025], [3.748, 2.713, 17.71], [8.558, 9.445, 22.274], [10.028, 9.45, 20.885], [4.775, 2.445, 20.885], [1.994, 2.28, 18.595], [0.928, 2.436, 16.969], [7.302, 5.948, 20.689], [10.026, 5.948, 20.879], [6.132, 7.606, 18.916], [4.908, 4.086, 16.744], [8.94, 5.893, 16.871], [4.961, 7.528, 17.213], [8.557, 2.447, 22.275], [4.777, 9.444, 20.882], [7.303, 9.442, 20.692], [7.266, 4.199, 22.645], [2.016, 7.696, 22.642], [4.755, 0.885, 17.708], [2.053, 5.944, 20.686], [10.145, 3.964, 17.076], [6.017, 6.0, 13.858], [4.777, 5.945, 20.882], [0.641, 0.701, 21.175], [3.988, 5.732, 17.665], [0.852, 0.626, 19.06], [6.371, 5.917, 16.756], [2.087, 9.573, 18.612], [7.642, 2.495, 18.497], [9.708, 7.695, 22.695], [6.115, 0.656, 19.133], [0.644, 7.696, 21.17], [5.895, 7.694, 21.175], [3.308, 5.944, 22.271], [3.307, 2.447, 22.274], [4.457, 7.694, 22.699], [7.588, 5.845, 18.575], [3.308, 9.444, 22.273], [7.3, 2.446, 20.692], [7.264, 0.696, 22.645], [7.728, 6.463, 15.142], [9.726, 4.251, 13.671], [1.244, 1.455, 10.861], [6.262, 0.062, 13.126], [7.187, 2.156, 15.509], [2.197, 6.124, 14.119], [4.107, 7.506, 13.308], [1.762, 10.035, 14.489], [0.839, 6.207, 12.769], [1.941, 2.038, 14.462], [0.199, 8.839, 13.932], [3.42, 7.999, 18.468], [8.419, 9.308, 16.65], [5.958, 9.644, 17.129]]}, "run_times": ["melt and quench of 2 cells with the learned potential PET-MAD, 64 runs (157 atoms): 3,216 to 5,076 s each on 4 vCPUs (AMD EPYC).", "r²SCAN relaxation, 128 runs (157 atoms): 80 to 782 s each on 16 vCPUs (AMD EPYC, Intel Xeon).", "HSE06 single point, 4 runs (157 atoms): 375 to 654 s each on 16 vCPUs (AMD EPYC)."]}